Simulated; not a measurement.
{"formula": "Rb6CaI8", "space_group": "R-3", "property": "lattice thermal conductivity", "of": {"temperature_K": 600}, "method": {"name": "the phonons' Boltzmann equation with three-phonon, four-phonon and isotope scattering, and wave-like tunnelling between branches, on forces from r²SCAN+rVV10", "program": "The DFT code, phono3py 4.13 and FourPhonon 1.3, with our own scripts for the force constants", "known_error": "In our tests near 300 K, some in PBEsol, crystals that were too anharmonic for this method or had imaginary modes came out at 0.3 to 4 times the measured value."}, "notes": ["The crystal is taken as perfectly ordered, and any mixing of its elements on one kind of site, as in a solid solution, would usually lower the conductivity, and greatly if their masses differ widely.", "An element's sites are numbered in the order in which the structure lists them.", "Wavevectors q are in the reciprocal axes of the conventional cell.", "The values leave out spin–orbit coupling.", "The remaining notes are on the crystal's structure and ground state.", "The gap of a halide in r²SCAN+rVV10 is typically 25 to 35% too narrow, by our tests.", "With spin–orbit coupling a gap in r²SCAN+rVV10 is usually too narrow, so it needn't be nearer the real one than the gap without."], "caution": "Some of these results are doubtful; see the notes after them.", "structure": {"cell": {"a": 10.614, "c": 21.148}, "sites": [["Rb", "18f", 0.0157, 0.4044, 0.9207], ["Ca", "3a", 0, 0, 0], ["I", "6c", 0, 0, 0.3425], ["I", "18f", 0.008, 0.2475, 0.0849]], "relaxed_in": "r²SCAN+rVV10", "starting_structure": "a calculated one from the Alexandria database"}, "values": {"conductivity_W_per_m_K": null}, "ground_state": {"method": "r²SCAN+rVV10", "program": "dft", "energy_above_hull_meV_per_atom": 24, "magnetic_order": "none"}, "notes_on_the_results": {"notes": ["The conductivity isn't settled, since in displacements as large as thermal motion's at 600 K the cubic forces are 42.8% of the harmonic ones, and we trust force constants of the lattice at rest only up to 30%. The fitted force constants give no imaginary phonon.", "Its phonons' widths are on average 12.8% of their frequencies, where we trust this perturbation theory only up to 8%. Without four-phonon scattering, whose calculated rates are unsure once they are so high, the mean width would be 7.2%. The solution itself came to 0.25 W/(m K), as a mean over directions. That and the figures below may be far off, and count as no values. In our tests, crystals that were too anharmonic mostly came out at 0.4 to 0.9 times their measured conductivities, but CuI at 4 times. The force constants were fitted to the forces in 92 randomly displaced supercells, with Born charges found by perturbation theory with r²SCAN.", "By direction, the solution came to 0.28 W/(m K) in the plane of a and b, and 0.19 along c.", "The heat capacity is 0.90 MJ/(m³ K). In displacements as large as classical thermal motion's, the cubic forces are 43% of the harmonic ones. The strongest bonds set that figure, which says little of a loosely held atom. Over all the modes, most of which carry little heat, the phonons' widths are on average 12.8% of their frequencies, and would be 7.2% without four-phonon scattering. Four-phonon collisions make 19% of the scattering of those that carry the heat.", "Half of the heat is carried by phonons below 17 cm⁻¹, and nine tenths below 53, in a spectrum that reaches 183 and whose widest gap runs from 100 to 161. Half is carried by free paths of over 5.1 nm, in modes that hold 1.1% of the heat capacity. Half is carried by phonons that are faster than 1.3 km/s, and half by those that live longer than 3.5 ps. These medians follow whichever modes still carry the heat, so more scattering can raise them.", "By frequency, in steps of 10 cm⁻¹ from zero, the shares of the heat are 18, 39, 21, 6, 4, 5 and 3%, with 4% above 70. By branch, counted from the lowest at each wavevector, the first 6 carry 32, 25, 20, 4, 2 and 1%, and the other 39 together 16%.", "These are the 8 modes with the largest shares of the heat on this mesh of 441 wavevectors, each with its number of equivalent wavevectors, its frequency, speed and lifetime, and their joint share: branch 1 at q = (1/7, 0, 0), ×6, 4 cm⁻¹, 0.88 km/s, 52 ps, 4.6%; branch 3 at q = (1/7, 0, 0), ×6, 13 cm⁻¹, 2.5 km/s, 6.0 ps, 4.3%; branch 2 at q = (1/7, 0, 0), ×6, 8 cm⁻¹, 1.5 km/s, 12 ps, 3.0%; branch 3 at q = (0, 1/7, 1/3), ×6, 16 cm⁻¹, 2.1 km/s, 6.3 ps, 2.8%; branch 3 at q = (1/7, 0, 1/3), ×6, 16 cm⁻¹, 2.0 km/s, 5.7 ps, 2.4%; branch 1 at q = (0, 1/7, 1/3), ×6, 9 cm⁻¹, 1.4 km/s, 11 ps, 2.1%; branch 1 at q = (1/7, 0, 1/3), ×6, 9 cm⁻¹, 1.4 km/s, 9.2 ps, 1.9%; branch 3 at q = (0, 0, 1/3), ×2, 13 cm⁻¹, 2.5 km/s, 6.2 ps, 1.6%. The modes nearest Γ also stand for the longer waves that the mesh misses, so their shares, and those of the lowest frequencies, depend on the mesh. The four-phonon rates are sampled at random, so the lifetime and share of a mode that is scattered mostly that way can be far off.", "It would be 14% higher without four-phonon scattering, the same with one isotope of each element, and the same by relaxation times, which treat every collision as resisting the flow. Tunnelling between modes gives 50% of it, or 0.13 W/(m K), which is left out of the shares of the heat above. Our own correction for the longest sound waves, which phono3py's mesh samples poorly, gives 6% of the conductivity. In grains of 100 nm, whose walls scatter every phonon, it is 0.24 W/(m K), or 96% as much. That includes 0.13 W/(m K) of tunnelling, which was calculated again with the walls' scattering added to the modes' widths. Of the heat in those grains, tunnelling aside, half is carried below 17 cm⁻¹ and nine tenths below 55, and the lowest three branches carry 75%. With tunnelling, the conductivity within such a grain is 0.27 W/(m K) along a, 0.27 along b and 0.18 along c. Tunnelling isn't calculated again for the mean values without four-phonon scattering and with one isotope of each element, but is held at 0.13 W/(m K).", "By the fitted force constants, the lowest optical mode at Γ is 34 cm⁻¹, with 73% of its kinetic energy on I (69% on I1) and 27% on Rb; and the lowest mode of the waves that double the cell, at q = (0, 0, 3/2), is 12 cm⁻¹, moving the atoms mostly perpendicular to c, with 66% of its kinetic energy on I (49% on I2 and 17% on I1) and 31% on Rb. Under 40 cm⁻¹ the fit can be off by tens of cm⁻¹, and can hide a weak instability. A mode can be low because its atoms are heavy, so these shares needn't show which atom is held most loosely.", "At 600 K its phonons are strongly damped. Heat then also shifts their frequencies, which is left out, and can change the value by a third or more.", "A separate calculation of its harmonic spectrum, by frozen waves, found no imaginary mode at its own wavevectors."]}, "run_times": {"this_property": ["Drawing of randomly displaced supercells: 3 s on 4 vCPUs (Intel Xeon).", "r²SCAN+rVV10 single point, 96 runs: from 5 s (45 atoms, 2 k-points) to 52 s (75 atoms, 4 k-points) on 16 vCPUs, summing to 27 min.", "r²SCAN DFPT permittivity and Born charges with their ground state (15 atoms, 3×3×3 k-mesh, further k-points of its own for the field's response): 20 s on 16 vCPUs (AMD EPYC).", "phono3py and FourPhonon, phonon Boltzmann transport with three-phonon scattering and randomly sampled four-phonon processes, after a fit of force constants to given forces (15 atoms, 441 three-phonon q-points): 5.5 min on 16 vCPUs (AMD EPYC).", "Together these used 8.8 vCPU-hours."]}}